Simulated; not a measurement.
{"formula": "VCl5", "space_group": "P-1", "property": "band gap", "method": {"name": "HSE06, without phonons or spin–orbit coupling, but for the values that name the coupling", "program": "dft", "known_error": ""}, "notes": ["HSE06's band edges were sought on its k-mesh, at points where the ground state's bands lie at or near their edges, and where its own levels pointed to a narrower gap. So a place that symmetry doesn't fix is usually taken from those bands, and is only rough.", "Coordinates of k are in the reciprocal axes of the conventional cell."], "values": {"band_gap_eV": 2.0, "gap_type": "indirect", "valence_top_at": "near k = (0.16, −0.15, 0.04)", "conduction_bottom_at": "zone-boundary point k = (0.5, 0, −0.5)", "least_direct_gap_eV": 2.11, "least_direct_gap_at": "near k = (0.16, −0.15, 0.04)", "band_gap_with_spin_orbit_eV": 1.99}, "structure": {"cell": {"a": 5.955, "b": 6.464, "c": 8.776, "alpha": 108.9, "beta": 90.97, "gamma": 116.07}, "sites": [["V", "2i", 0.1074, 0.2239, 0.224], ["Cl", "2i", 0.0738, 0.8161, 0.5698], ["Cl", "2i", 0.1192, 0.6221, 0.8503], ["Cl", "2i", 0.2409, 0.1839, 0.956], ["Cl", "2i", 0.3043, 0.0117, 0.2485], ["Cl", "2i", 0.4436, 0.5756, 0.3306]], "relaxed_in": "r²SCAN+rVV10", "starting_structure": "a calculated one from the Materials Project"}, "ground_state": {"method": "r²SCAN+rVV10", "program": "dft", "energy_above_hull_meV_per_atom": 0, "band_gap_eV": 1.15, "magnetic_order": "none"}, "notes_on_the_results": {"notes": ["The gap with spin–orbit coupling is HSE06's, less the 0.01 eV that the coupling takes from the gap in r²SCAN on this structure."]}, "run_times": {"this_property": ["HSE06 single point with band energies (12 atoms, 60 k-points, bands at 10 k-points): 20 s on 16 vCPUs (AMD EPYC).", "r²SCAN single point (12 atoms, 48 k-points): 11 s on 4 vCPUs (AMD EPYC).", "r²SCAN single point (12 atoms, 160 k-points): 9 s on 16 vCPUs (AMD EPYC).", "r²SCAN single point with band energies, 2 runs (12 atoms, 48 k-points): 8 s (bands at 52 k-points) and 9 s (bands at 146 k-points) on 16 vCPUs (AMD EPYC).", "r²SCAN single point with band energies (12 atoms, 48 k-points, bands at 15 k-points): 14 s on 4 vCPUs (AMD EPYC).", "r²SCAN+SOC single point with band energies (12 atoms, 48 k-points, with a search for the band edges over many further k-points): 12 s on 16 vCPUs (AMD EPYC).", "Together these used 17 vCPU-minutes.", "Of these, the runs added for a study of the band edges with spin–orbit coupling (methods run: r²SCAN, r²SCAN+SOC) used 12 vCPU-minutes.", "A calculation may also rest on runs that weren't added for it."]}}